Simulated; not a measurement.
{"material": "amorphous SiO₂/largely crystalline HfO₂ with an oxide layer of 50% Mo and 50% P", "family": "dipole layers between amorphous silica and largely crystalline hafnia", "design": {"dopant": "Mo", "codopant": "P", "share": 50}, "added_cations_1e14_per_cm2": {"Mo": 3.63, "P": 3.63}, "method": "Learned potentials made this structure. NEP89 quenched the two films, and PET-MAD relaxed them, and then, with every mass set to 25 u, melted the middle of the stack at 5000 K, held it at 3200 K for 4.5 ps, cooled it to 1400 K in 9 ps and then to 100 K, and relaxed it. r²SCAN at 500 eV (PAW, Γ point, dipole correction) then relaxed it for up to 12 steps, towards 0.12 eV/Å. Atoms tagged 0 stayed where the potentials put them, and those tagged 2 moved as one body. The undoped stacks' and crystalline oxides' values were calculated beforehand in the DFT code, with the same PAW files. A threshold shift is the vacuum step of a blank, which is the same stack with a layer of HfO₂, less this stack's. In trials with P alone, no chain of bonds joined the silica to the hafnia in 3 of 16 cells. The shift of such a cell is that of two separate faces with the oxide between them, and not of a bonded gate stack.", "check_against_measurements": "This method missed its check: for six elements, differences between mean shifts were 0.32 V off, where 0.25 was allowed and predicting no change gives 0.44. That supports a large change's direction, and not its size. The other quantities are unchecked. No measured shift was compared for Mo. No measured shift was compared for P.", "limits": "There is no silicon channel, gate metal or fixed charge, and the layer was put at the interface by hand. The potentials have no explicit long-range electrostatics. PET-MAD's energies favour large dipoles more than r²SCAN's do, so it probably exaggerates differences between layers. The slab's free faces can set its gap. The melt's height is fixed by an assumed volume for each oxide, which the added thickness mostly repeats.", "note": "This is one small glass. Its step scatters from glass to glass by 0.6 to 1.2 V, depending on the layer, so only the mean of many is a prediction. A state's shares are as the DFT code divides it among the atoms, and another division would give other shares.", "zero_of_the_shifts": "The blank only adds HfO₂ to HfO₂, which should shift nothing, yet its vacuum step lies 0.26 ± 0.05 V from that of the stack with no layer, for an unknown cause. So the zero of these shifts is unsure by about that much, and those from the blank were mostly more negative than the measured ones.", "threshold_shift_of_all_cells_V": {"mean": -0.335, "standard_error": 0.084, "cells": 124, "mean_from_the_stack_with_no_layer": -0.061}, "r2SCAN": {"vacuum_step_hafnia_less_silica_eV": -1.418, "slab_gap_eV": 2.221, "highest_filled_state_shares": {"O": 0.95, "Si": 0.0, "Hf": 0.01, "Mo": 0.01, "P": 0.04}, "lowest_empty_state_shares": {"O": 0.37, "Si": 0.0, "Hf": 0.03, "Mo": 0.6, "P": 0.0}, "threshold_shift_V": 0.622, "largest_force_left_eV_per_angstrom": 0.077, "dopants": {"Mo": {"effective_coordination_number": 4.13, "oxygen_bond_angstrom": 1.813, "share_of_its_oxygens_on_Si": 0.0, "share_of_its_oxygens_on_Hf": 0.41}, "P": {"effective_coordination_number": 3.92, "oxygen_bond_angstrom": 1.533, "share_of_its_oxygens_on_Si": 0.0, "share_of_its_oxygens_on_Hf": 0.67}}, "Si_O_Si_bridges": 48, "oxygens_on_one_Si": 0, "O_O_bonds": 0}, "structure_from_the_learned_potentials": {"cell_angstrom": [10.5, 10.5, 31.0], "elements": "O Si O O Si O O O Si O O O Si Si O O Si O O Si Si Si O O O O O O O Si Si O O Si O Si Si O Si O O O O O O O Si O O Si O Si O Si O Si O O O Si O O O Si O O Si Si O O O O O O Hf O O Hf O Hf O Hf O O Hf O O O O O O Hf O O Hf Hf O O Hf O Hf O O O O O O Hf Hf Hf O Hf O Hf Hf O Hf O O O O Hf O O O Hf Hf O O Hf O O O Hf O O Hf O O O Hf O O O O O Mo P O O P O O O Mo P O O O O O Mo O O O O O O P O O Mo O O", "tags": "111010011110011110000000011011011100110100001000111110100110100100001011222122221211212122112121111122112111112221121122112212211222121112221221111111111111111111111111111111", "positions_angstrom": [[0.368, 8.323, 12.58], [9.694, 9.361, 12.172], [5.979, 6.188, 9.303], [5.727, 4.44, 7.532], [4.096, 8.14, 11.917], [9.86, 3.636, 6.132], [4.069, 10.345, 7.871], [7.519, 7.848, 10.608], [0.685, 1.486, 12.072], [6.84, 3.882, 9.904], [5.619, 7.951, 12.521], [3.89, 1.062, 5.528], [5.192, 7.603, 6.316], [6.148, 1.154, 11.095], [0.957, 4.606, 10.136], [3.243, 5.704, 9.294], [1.638, 5.928, 9.43], [2.062, 2.992, 5.881], [9.553, 6.292, 6.29], [6.739, 4.906, 8.689], [4.602, 10.347, 6.325], [10.162, 10.208, 6.758], [0.714, 2.523, 8.068], [4.682, 3.587, 5.444], [3.867, 2.398, 7.787], [8.276, 8.886, 12.839], [2.216, 1.255, 12.512], [0.279, 1.008, 5.961], [8.949, 2.356, 9.38], [8.488, 8.635, 9.573], [3.622, 2.554, 6.167], [1.307, 7.179, 10.415], [4.846, 1.507, 12.006], [6.941, 8.661, 11.9], [6.201, 0.14, 6.493], [4.479, 6.776, 9.16], [1.303, 7.114, 12.039], [0.556, 1.306, 10.479], [4.22, 1.172, 8.813], [3.2, 0.976, 10.061], [7.399, 4.626, 5.556], [4.439, 8.884, 5.618], [8.222, 4.952, 8.003], [5.248, 6.187, 5.521], [5.686, 1.327, 9.523], [1.017, 6.368, 7.997], [5.783, 4.693, 5.939], [9.318, 7.638, 8.626], [8.408, 10.223, 15.315], [0.137, 4.423, 11.554], [3.614, 9.67, 12.033], [3.469, 0.721, 11.657], [10.214, 0.322, 12.764], [8.778, 4.847, 6.456], [6.516, 10.119, 11.36], [7.301, 9.563, 6.996], [8.658, 9.953, 6.217], [0.397, 3.044, 12.378], [2.87, 7.21, 12.482], [10.303, 7.266, 7.381], [7.445, 2.044, 11.497], [10.142, 0.188, 8.312], [4.367, 7.405, 7.686], [8.124, 3.153, 10.525], [7.586, 9.566, 8.598], [0.325, 8.695, 6.728], [10.347, 1.604, 9.079], [0.586, 2.57, 6.453], [9.045, 4.291, 11.225], [6.732, 8.081, 6.593], [9.482, 9.468, 10.571], [4.272, 7.867, 10.319], [8.816, 9.5, 23.542], [5.316, 6.777, 23.741], [1.817, 8.252, 25.127], [7.058, 4.952, 21.795], [3.558, 1.856, 25.55], [0.063, 0.415, 24.02], [5.31, 4.248, 23.544], [0.063, 5.664, 24.027], [9.378, 5.375, 19.595], [5.319, 8.251, 25.131], [3.903, 5.64, 21.946], [1.941, 1.262, 20.708], [7.064, 0.413, 24.028], [2.21, 7.734, 21.024], [7.062, 1.853, 25.556], [3.741, 2.731, 21.826], [0.066, 9.547, 25.494], [1.814, 6.777, 23.739], [8.332, 3.089, 19.515], [8.958, 4.266, 21.348], [1.813, 1.528, 23.735], [7.331, 8.378, 20.947], [8.81, 3.0, 25.132], [1.593, 9.78, 21.282], [3.723, 10.306, 21.647], [1.864, 5.118, 20.249], [7.022, 1.553, 18.989], [6.21, 0.895, 15.339], [1.811, 2.999, 25.128], [7.07, 9.547, 25.504], [1.48, 4.204, 17.496], [10.407, 2.978, 21.511], [3.566, 7.107, 25.55], [5.626, 0.013, 19.688], [10.281, 5.696, 21.932], [5.236, 4.119, 21.409], [10.435, 10.211, 15.546], [3.711, 6.668, 20.216], [0.063, 1.852, 25.552], [3.564, 5.664, 24.026], [8.815, 6.778, 23.74], [3.929, 1.38, 20.123], [1.83, 3.295, 21.322], [8.813, 1.53, 23.738], [0.525, 6.692, 20.353], [9.464, 5.905, 16.938], [3.568, 9.549, 25.502], [0.068, 7.105, 25.555], [2.584, 2.418, 15.903], [8.805, 9.758, 21.376], [5.322, 9.498, 23.546], [5.314, 1.526, 23.742], [3.919, 8.317, 14.831], [8.817, 8.251, 25.128], [7.064, 5.663, 24.029], [7.192, 4.563, 17.564], [5.121, 8.042, 19.912], [3.564, 0.414, 24.025], [7.054, 4.295, 25.505], [1.82, 9.498, 23.541], [7.942, 1.299, 17.159], [5.31, 3.001, 25.13], [7.027, 0.253, 21.964], [10.304, 8.497, 20.97], [5.586, 9.414, 21.49], [8.805, 4.25, 23.547], [7.068, 7.103, 25.556], [1.811, 4.248, 23.545], [6.894, 8.809, 18.924], [0.056, 4.295, 25.501], [3.559, 4.298, 25.502], [5.735, 2.488, 20.274], [5.481, 1.933, 17.604], [9.99, 8.324, 16.327], [8.782, 4.386, 18.061], [3.11, 9.392, 15.381], [0.566, 5.711, 12.443], [8.349, 7.705, 18.167], [9.676, 7.347, 17.44], [1.83, 9.493, 19.24], [0.065, 1.683, 15.166], [2.805, 9.12, 16.973], [0.931, 3.102, 15.926], [2.165, 10.183, 17.951], [5.0, 2.999, 14.838], [3.093, 6.367, 18.276], [9.662, 3.323, 16.955], [6.663, 9.681, 17.117], [3.213, 0.754, 18.193], [4.547, 1.948, 16.038], [1.681, 9.594, 14.798], [0.891, 0.216, 17.264], [4.689, 4.96, 19.634], [3.773, 0.301, 15.372], [4.144, 3.979, 17.027], [8.186, 10.375, 19.482], [7.297, 0.278, 16.196], [2.948, 3.063, 19.404], [0.903, 4.308, 14.786], [3.102, 4.549, 18.268], [10.466, 0.274, 21.964], [0.32, 7.334, 18.438]]}, "structure_after_r2SCAN": {"cell_angstrom": [10.5, 10.5, 31.0], "elements": "O Si O O Si O O O Si O O O Si Si O O Si O O Si Si Si O O O O O O O Si Si O O Si O Si Si O Si O O O O O O O Si O O Si O Si O Si O Si O O O Si O O O Si O O Si Si O O O O O O Hf O O Hf O Hf O Hf O O Hf O O O O O O Hf O O Hf Hf O O Hf O Hf O O O O O O Hf Hf Hf O Hf O Hf Hf O Hf O O O O Hf O O O Hf Hf O O Hf O O O Hf O O Hf O O O Hf O O O O O Mo P O O P O O O Mo P O O O O O Mo O O O O O O P O O Mo O O", "tags": "111010011110011110000000011011011100110100001000111110100110100100001011222122221211212122112121111122112111112221121122112212211222121112221221111111111111111111111111111111", "positions_angstrom": [[0.408, 8.404, 12.589], [9.714, 9.431, 12.204], [5.985, 6.194, 9.298], [5.727, 4.44, 7.532], [4.114, 8.176, 11.911], [9.86, 3.636, 6.132], [4.069, 10.345, 7.871], [7.56, 7.862, 10.64], [0.72, 1.559, 12.074], [6.84, 3.885, 9.904], [5.634, 7.985, 12.517], [3.89, 1.062, 5.528], [5.192, 7.603, 6.316], [6.163, 1.164, 11.078], [0.958, 4.646, 10.139], [3.245, 5.708, 9.298], [1.646, 5.959, 9.434], [2.062, 2.992, 5.881], [9.553, 6.292, 6.29], [6.739, 4.906, 8.689], [4.602, 10.347, 6.325], [10.162, 10.208, 6.758], [0.714, 2.523, 8.068], [4.682, 3.587, 5.444], [3.867, 2.398, 7.787], [8.289, 8.973, 12.867], [2.25, 1.323, 12.496], [0.279, 1.008, 5.961], [8.947, 2.359, 9.365], [8.508, 8.654, 9.583], [3.622, 2.554, 6.167], [1.342, 7.224, 10.415], [4.869, 1.528, 11.997], [6.965, 8.694, 11.914], [6.201, 0.14, 6.493], [4.479, 6.776, 9.16], [1.318, 7.177, 12.041], [0.547, 1.344, 10.492], [4.22, 1.172, 8.813], [3.197, 1.004, 10.054], [7.399, 4.626, 5.556], [4.439, 8.884, 5.618], [8.222, 4.952, 8.003], [5.248, 6.187, 5.521], [5.691, 1.329, 9.511], [1.017, 6.368, 7.997], [5.783, 4.693, 5.939], [9.318, 7.638, 8.626], [8.679, 10.72, 15.387], [0.137, 4.477, 11.55], [3.616, 9.702, 11.999], [3.486, 0.755, 11.642], [10.267, 0.395, 12.812], [8.778, 4.847, 6.456], [6.526, 10.129, 11.333], [7.301, 9.563, 6.996], [8.658, 9.953, 6.217], [0.442, 3.116, 12.39], [2.88, 7.271, 12.517], [10.303, 7.266, 7.381], [7.463, 2.046, 11.485], [10.142, 0.188, 8.312], [4.367, 7.405, 7.686], [8.131, 3.16, 10.514], [7.586, 9.566, 8.598], [0.325, 8.695, 6.728], [10.347, 1.604, 9.079], [0.586, 2.57, 6.453], [9.054, 4.295, 11.215], [6.732, 8.081, 6.593], [9.49, 9.505, 10.595], [4.279, 7.868, 10.321], [9.125, 10.038, 23.609], [5.626, 7.316, 23.808], [2.126, 8.79, 25.194], [7.368, 5.473, 21.85], [3.867, 2.394, 25.618], [0.372, 0.953, 24.088], [5.619, 4.786, 23.612], [0.372, 6.202, 24.095], [9.692, 5.878, 19.644], [5.628, 8.789, 25.198], [4.205, 6.17, 22.012], [2.248, 1.789, 20.783], [7.373, 0.952, 24.095], [2.504, 8.252, 21.088], [7.371, 2.391, 25.623], [4.05, 3.265, 21.876], [0.376, 10.085, 25.561], [2.123, 7.315, 23.806], [8.643, 3.593, 19.572], [9.265, 4.804, 21.407], [2.122, 2.066, 23.802], [7.65, 8.922, 21.025], [9.12, 3.538, 25.199], [1.902, 10.308, 21.348], [4.035, 10.851, 21.723], [2.169, 5.661, 20.287], [7.315, 2.059, 19.048], [6.478, 1.388, 15.417], [2.12, 3.537, 25.195], [7.379, 10.085, 25.571], [1.791, 4.705, 17.487], [10.723, 3.536, 21.58], [3.875, 7.646, 25.618], [5.92, 0.531, 19.762], [10.568, 6.25, 21.994], [5.545, 4.647, 21.469], [10.722, 10.64, 15.56], [4.004, 7.18, 20.272], [0.372, 2.391, 25.619], [3.873, 6.202, 24.093], [9.124, 7.316, 23.807], [4.224, 1.908, 20.166], [2.142, 3.827, 21.384], [9.122, 2.068, 23.806], [0.812, 7.23, 20.418], [9.762, 6.386, 17.029], [3.878, 10.088, 25.569], [0.377, 7.643, 25.622], [2.88, 2.935, 15.931], [9.118, 10.308, 21.439], [5.631, 10.036, 23.613], [5.623, 2.064, 23.809], [4.229, 8.809, 14.88], [9.126, 8.789, 25.196], [7.372, 6.201, 24.096], [7.506, 5.037, 17.607], [5.43, 8.55, 20.016], [3.872, 0.952, 24.092], [7.363, 4.834, 25.572], [2.129, 10.037, 23.608], [8.227, 1.84, 17.21], [5.62, 3.54, 25.197], [7.335, 0.791, 22.029], [10.611, 9.046, 21.002], [5.89, 9.948, 21.563], [9.114, 4.788, 23.614], [7.377, 7.642, 25.623], [2.12, 4.786, 23.612], [7.192, 9.308, 19.003], [0.365, 4.834, 25.569], [3.868, 4.837, 25.57], [6.034, 3.016, 20.321], [5.755, 2.423, 17.678], [10.269, 8.767, 16.341], [9.091, 4.859, 18.12], [3.419, 9.888, 15.421], [0.538, 5.789, 12.416], [8.65, 8.22, 18.227], [9.968, 7.837, 17.499], [2.198, 10.015, 19.306], [0.386, 2.112, 15.197], [3.147, 9.632, 17.023], [1.202, 3.575, 15.95], [2.47, 10.685, 17.988], [5.32, 3.5, 14.911], [3.391, 6.87, 18.323], [9.99, 3.78, 17.025], [6.97, 10.219, 17.221], [3.473, 1.306, 18.209], [4.828, 2.457, 16.1], [1.98, 10.033, 14.846], [1.164, 0.633, 17.301], [4.982, 5.48, 19.702], [4.043, 0.813, 15.395], [4.436, 4.457, 17.102], [8.483, 10.897, 19.545], [7.581, 0.8, 16.27], [3.227, 3.587, 19.467], [1.133, 4.754, 14.785], [3.374, 5.057, 18.317], [10.777, 0.808, 22.029], [0.615, 7.87, 18.493]]}, "run_times": ["melt and quench of 2 cells with the learned potential PET-MAD, 64 runs (174 atoms): 2,265 to 5,448 s each on 4 vCPUs (AMD EPYC, Intel Xeon).", "r²SCAN relaxation, 127 runs (174 atoms): 117 to 1,138 s each on 16 vCPUs (AMD EPYC, Intel Xeon).", "HSE06 single point, 4 runs (174 atoms): 547 to 857 s each on 16 vCPUs (AMD EPYC)."]}